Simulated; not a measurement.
{"material": "amorphous Sr₀.₇Al₀.₃O₀.₉₉N₀.₁₁ on Ge", "family": "amorphous insulators on silicon, germanium and other cubic channels", "design": {"channel": "Ge", "host": "Sr", "guest": "Al", "share": 0.3, "nitrogen": 0.1}, "what": "one cell of amorphous Sr₀.₇Al₀.₃O₀.₉₉N₀.₁₁", "formula": "Al16Sr37N6O52", "method": "Quenched from the melt with the learned potential PET-MAD, which also gave the vibrations, and relaxed with its cell in r²SCAN (our DFT code). The gap with vibrations is from one snapshot, so its difference from the gap at rest is noisy. A gap is at Γ. It passes over one filled level for every 20 anions, and up to as many empty ones that are spread over fewer than ten atoms. Our DFT code is version 0.2.0, and VASP is version 6.6.1, in our patched build r10. PET-MAD gives forces in two ways, as the gradient of its energy and by a quicker direct prediction, which needn't agree with it. This cell was quenched with the gradient, and the glasses in the method's own check against measurements with the direct forces. The optical permittivity is from r²SCAN in VASP.", "check_against_measurements": {"summary": "This method failed its check, against internal photoemission from one group on 12 channels and photoemission from seven groups on silicon. Between channels, a change in the insulator's conduction edge over the channel's valence edge was 0.68 eV off (root mean square), where 0.5 was allowed and predicting no change gives 0.70. A change of insulator was 0.69 eV off for electrons, against 0.64, and 0.87 for holes, against 0.92. Without silica, both were about twice as far off as predicting no change. Against internal photoemission, the conduction edges of insulators other than silica lay 0.5 eV too low on silicon, on average, and 0.5 eV too high on germanium. Barriers for holes were 0.7 eV too high on average, and Al₂O₃'s and HfO₂'s on silicon 0.9 to 2.3 eV too high. Nine of the alloy channels weren't compared, SiGe among them. The channel's gap, which the barrier for electrons subtracts, is unchecked, as are the density, the permittivity and the bonds.", "properties": {}}, "caveats": ["By our own rule, a cell is partly crystallised if its cations' strongest Bragg peak is over half a perfect crystal's. Glassy ones have 0.15 to 0.4 of it, and some lie between.", "The hybrid's gaps of these glasses can miss those of real films by about 2 eV either way. Silica's is 9.9 eV against a measured 8.9 (Afanas'ev and Stesmans, 2000)."], "quench_ps": 14.1, "partly_crystallised": false, "density_g_cm3": 3.985, "optical_permittivity_zz": 3.192, "gap_ev": {"r2scan": 2.177, "hse06": 2.978, "dielectric_dependent_pbe0": 4.172, "dielectric_dependent_pbe0_with_vibrations": 4.165}, "cations": {"Al": {"anions_around": 4.0, "median_bond_angstrom": 1.789}, "Sr": {"anions_around": 5.324, "median_bond_angstrom": 2.545}}, "largest_force_left_ev_angstrom": 0.051, "structure_from_learned_potential": {"lattice_angstrom": [[12.443, 0.0, 0.0], [0.0, 12.443, 0.0], [0.0, 0.0, 12.443]], "sites_fractional": [["Al", 0.2758, 0.2705, 0.3498], ["O", 0.9931, 0.1798, 0.4941], ["Sr", 0.9709, 0.6358, 0.1277], ["Sr", 0.3901, 0.6734, 0.2418], ["Sr", 0.574, 0.3916, 0.3975], ["Al", 0.7617, 0.8597, 0.4704], ["Al", 0.2194, 0.9979, 0.0131], ["O", 0.4087, 0.3668, 0.7682], ["O", 0.5926, 0.0867, 0.554], ["N", 0.176, 0.0132, 0.1597], ["O", 0.5362, 0.5587, 0.8605], ["Sr", 0.1083, 0.2298, 0.0982], ["Sr", 0.0464, 0.0378, 0.8159], ["O", 0.3948, 0.3081, 0.4218], ["O", 0.1048, 0.7785, 0.1541], ["O", 0.8771, 0.0388, 0.9332], ["O", 0.7573, 0.7344, 0.8341], ["Sr", 0.8057, 0.2258, 0.894], ["O", 0.274, 0.1143, 0.3808], ["Al", 0.5681, 0.9598, 0.611], ["O", 0.8494, 0.2971, 0.6294], ["O", 0.7706, 0.5015, 0.6845], ["Al", 0.2791, 0.1004, 0.2329], ["Sr", 0.5447, 0.3604, 0.9271], ["O", 0.5779, 0.6234, 0.5331], ["O", 0.7033, 0.9029, 0.988], ["O", 0.8354, 0.9984, 0.1599], ["O", 0.1046, 0.8914, 0.3574], ["O", 0.5425, 0.5823, 0.309], ["O", 0.0636, 0.2361, 0.7151], ["Sr", 0.3401, 0.952, 0.7195], ["Sr", 0.2486, 0.4855, 0.5073], ["Sr", 0.3201, 0.4282, 0.1219], ["O", 0.7354, 0.3887, 0.0076], ["O", 0.6438, 0.2205, 0.3186], ["Sr", 0.728, 0.5358, 0.8734], ["Al", 0.8705, 0.4878, 0.3161], ["Sr", 0.7973, 0.2301, 0.1943], ["Sr", 0.6503, 0.515, 0.1561], ["O", 0.4617, 0.1868, 0.9446], ["N", 0.944, 0.6181, 0.3159], ["O", 0.8263, 0.9786, 0.4372], ["Sr", 0.1948, 0.1944, 0.5669], ["Al", 0.6355, 0.6305, 0.4024], ["O", 0.6856, 0.877, 0.5921], ["O", 0.6751, 0.3181, 0.7873], ["Al", 0.7297, 0.3647, 0.6663], ["Sr", 0.7876, 0.9387, 0.7697], ["Sr", 0.2782, 0.9289, 0.444], ["Sr", 0.1707, 0.7001, 0.6834], ["O", 0.3406, 0.6049, 0.6642], ["Al", 0.3952, 0.9156, 0.1569], ["N", 0.706, 0.7625, 0.373], ["O", 0.9622, 0.8583, 0.7433], ["Sr", 0.6838, 0.8443, 0.1963], ["Sr", 0.9661, 0.0263, 0.3151], ["Al", 0.0224, 0.2779, 0.3829], ["O", 0.6892, 0.1291, 0.0355], ["Sr", 0.728, 0.6865, 0.6397], ["O", 0.1403, 0.6206, 0.8591], ["O", 0.9856, 0.2067, 0.263], ["Sr", 0.9901, 0.919, 0.5695], ["Sr", 0.5328, 0.0177, 0.9411], ["O", 0.8925, 0.7721, 0.0151], ["O", 0.899, 0.0779, 0.6774], ["O", 0.9483, 0.3088, 0.0055], ["O", 0.9186, 0.3758, 0.3877], ["N", 0.2889, 0.2441, 0.2035], ["O", 0.0858, 0.5793, 0.5681], ["O", 0.6255, 0.3407, 0.5743], ["O", 0.8531, 0.4494, 0.1787], ["O", 0.5022, 0.8281, 0.1455], ["Sr", 0.5114, 0.2091, 0.693], ["Sr", 0.3265, 0.5246, 0.8533], ["O", 0.87, 0.7596, 0.5069], ["Sr", 0.9612, 0.7033, 0.8471], ["Sr", 0.5085, 0.7111, 0.9761], ["Sr", 0.5134, 0.4961, 0.6756], ["O", 0.5062, 0.3968, 0.1189], ["O", 0.2178, 0.3851, 0.9648], ["Sr", 0.0624, 0.4217, 0.8713], ["Sr", 0.993, 0.9233, 0.0579], ["O", 0.4467, 0.9089, 0.5544], ["O", 0.3269, 0.1287, 0.687], ["O", 0.5478, 0.978, 0.7522], ["O", 0.1759, 0.1153, 0.9504], ["O", 0.3058, 0.8502, 0.2486], ["O", 0.9169, 0.5272, 0.9625], ["Sr", 0.2138, 0.7358, 0.9996], ["Al", 0.1677, 0.88, 0.2297], ["Sr", 0.4154, 0.7151, 0.529], ["O", 0.3513, 0.9354, 0.0192], ["O", 0.1902, 0.8858, 0.6071], ["Sr", 0.5037, 0.2092, 0.1387], ["N", 0.7548, 0.5408, 0.3969], ["Al", 0.7595, 0.7708, 0.9711], ["O", 0.3564, 0.6204, 0.0515], ["Al", 0.8687, 0.4191, 0.0403], ["Al", 0.777, 0.0197, 0.0328], ["Sr", 0.7562, 0.1624, 0.4896], ["Al", 0.9533, 0.2005, 0.6336], ["N", 0.1576, 0.3287, 0.4137], ["O", 0.685, 0.6819, 0.052], ["O", 0.2849, 0.6462, 0.4038], ["O", 0.1442, 0.9034, 0.9353], ["Al", 0.8319, 0.6753, 0.3901], ["Sr", 0.2947, 0.2335, 0.8564], ["O", 0.4149, 0.0423, 0.2181], ["Sr", 0.9261, 0.4763, 0.5532], ["Sr", 0.4845, 0.1268, 0.4017], ["Sr", 0.0959, 0.6946, 0.4059]]}, "structure_after_r2scan": {"lattice_angstrom": [[12.367, -0.095, -0.018], [-0.095, 12.501, -0.318], [-0.018, -0.318, 12.381]], "sites_fractional": [["Al", 0.2729, 0.2774, 0.3494], ["O", 0.9929, 0.1809, 0.4904], ["Sr", 0.9618, 0.6406, 0.1288], ["Sr", 0.392, 0.6823, 0.2464], ["Sr", 0.5762, 0.3969, 0.3979], ["Al", 0.7607, 0.8573, 0.4704], ["Al", 0.2217, 0.9906, 0.0122], ["O", 0.4042, 0.3625, 0.7648], ["O", 0.5895, 0.0805, 0.5463], ["N", 0.1766, 0.012, 0.1591], ["O", 0.5343, 0.5545, 0.8612], ["Sr", 0.1089, 0.2281, 0.0945], ["Sr", 0.0461, 0.0254, 0.8173], ["O", 0.3893, 0.3229, 0.4262], ["O", 0.1004, 0.7818, 0.157], ["O", 0.878, 0.0347, 0.9348], ["O", 0.7564, 0.7302, 0.8333], ["Sr", 0.8003, 0.2198, 0.8897], ["O", 0.2747, 0.1225, 0.3808], ["Al", 0.5688, 0.9593, 0.6097], ["O", 0.8486, 0.2927, 0.6266], ["O", 0.7731, 0.4987, 0.6816], ["Al", 0.2796, 0.1037, 0.2323], ["Sr", 0.5421, 0.3624, 0.9241], ["O", 0.5795, 0.6158, 0.5325], ["O", 0.7005, 0.9007, 0.9885], ["O", 0.8332, 0.0014, 0.1621], ["O", 0.1057, 0.899, 0.363], ["O", 0.5359, 0.5797, 0.3079], ["O", 0.0656, 0.2569, 0.712], ["Sr", 0.3374, 0.9564, 0.7253], ["Sr", 0.2487, 0.4936, 0.5029], ["Sr", 0.3222, 0.4295, 0.1276], ["O", 0.7329, 0.3878, 0.0018], ["O", 0.64, 0.224, 0.3132], ["Sr", 0.7289, 0.5331, 0.8722], ["Al", 0.8714, 0.4844, 0.3147], ["Sr", 0.802, 0.2332, 0.1945], ["Sr", 0.6527, 0.5161, 0.1569], ["O", 0.4649, 0.1847, 0.9315], ["N", 0.9478, 0.6132, 0.3187], ["O", 0.8228, 0.9761, 0.4364], ["Sr", 0.199, 0.2125, 0.5679], ["Al", 0.6336, 0.6287, 0.3999], ["O", 0.6846, 0.8742, 0.593], ["O", 0.6751, 0.3186, 0.7835], ["Al", 0.7302, 0.3617, 0.6634], ["Sr", 0.7848, 0.9343, 0.7711], ["Sr", 0.2798, 0.9387, 0.4545], ["Sr", 0.1743, 0.7038, 0.6913], ["O", 0.3412, 0.6031, 0.668], ["Al", 0.3973, 0.9177, 0.1594], ["N", 0.705, 0.7574, 0.3701], ["O", 0.9582, 0.8542, 0.7419], ["Sr", 0.6877, 0.852, 0.2023], ["Sr", 0.9668, 0.03, 0.322], ["Al", 0.0204, 0.2776, 0.38], ["O", 0.69, 0.1281, 0.0347], ["Sr", 0.7343, 0.6819, 0.6368], ["O", 0.1403, 0.6164, 0.8603], ["O", 0.9881, 0.2028, 0.2576], ["Sr", 0.9904, 0.9191, 0.5696], ["Sr", 0.5339, 0.0168, 0.9423], ["O", 0.8925, 0.7742, 0.0146], ["O", 0.9096, 0.0801, 0.6819], ["O", 0.9464, 0.3047, 0.0003], ["O", 0.9118, 0.3702, 0.3825], ["N", 0.2891, 0.246, 0.203], ["O", 0.0856, 0.5856, 0.571], ["O", 0.6259, 0.3321, 0.5696], ["O", 0.8524, 0.4439, 0.1765], ["O", 0.5046, 0.831, 0.1518], ["Sr", 0.5142, 0.2018, 0.698], ["Sr", 0.3239, 0.52, 0.8553], ["O", 0.8707, 0.7624, 0.5044], ["Sr", 0.9623, 0.7028, 0.8458], ["Sr", 0.5094, 0.7084, 0.9819], ["Sr", 0.5103, 0.4889, 0.6729], ["O", 0.5068, 0.3959, 0.1158], ["O", 0.2187, 0.3818, 0.9664], ["Sr", 0.0612, 0.4155, 0.8683], ["Sr", 0.9937, 0.9262, 0.0623], ["O", 0.4438, 0.902, 0.5645], ["O", 0.3259, 0.1254, 0.6764], ["O", 0.5558, 0.9891, 0.7518], ["O", 0.1842, 0.1047, 0.9471], ["O", 0.3066, 0.8577, 0.2521], ["O", 0.9165, 0.5239, 0.9632], ["Sr", 0.2133, 0.7333, 0.0052], ["Al", 0.1678, 0.8847, 0.2339], ["Sr", 0.4198, 0.7127, 0.536], ["O", 0.3532, 0.9276, 0.0193], ["O", 0.1876, 0.8848, 0.6135], ["Sr", 0.5071, 0.2115, 0.136], ["N", 0.7522, 0.5393, 0.3901], ["Al", 0.7586, 0.7704, 0.9716], ["O", 0.3558, 0.619, 0.056], ["Al", 0.8677, 0.4159, 0.0365], ["Al", 0.7766, 0.0191, 0.0339], ["Sr", 0.7513, 0.1635, 0.4837], ["Al", 0.9562, 0.2024, 0.6332], ["N", 0.1532, 0.335, 0.4131], ["O", 0.6881, 0.6815, 0.0534], ["O", 0.284, 0.6551, 0.4067], ["O", 0.1428, 0.8934, 0.9339], ["Al", 0.8322, 0.6726, 0.3877], ["Sr", 0.2931, 0.2309, 0.8543], ["O", 0.4165, 0.0488, 0.2156], ["Sr", 0.9325, 0.4702, 0.5531], ["Sr", 0.4813, 0.142, 0.4023], ["Sr", 0.095, 0.7023, 0.4129]]}, "run_times": ["r²SCAN and HSE06 on the channel's crystal in our DFT code (8 atoms): 44 s on 16 vCPUs (Intel Xeon).", "melt and quench of the insulator on the channel with PET-MAD, 10 runs (237 atoms): 472 to 1,606 s each on 16 vCPUs (AMD EPYC, Intel Xeon).", "r²SCAN relaxation of the stack in our DFT code, 10 runs (237 atoms): 484 to 1,150 s each on 16 vCPUs (AMD EPYC, Intel Xeon).", "melt, quench and vibrations of the glass with PET-MAD, on its energy's gradient, 6 runs (111 atoms): 2,372 to 3,263 s each on 4 vCPUs (AMD EPYC, Intel Xeon).", "r²SCAN relaxation of the glass in our DFT code, 6 runs (111 atoms): 110 to 718 s each on 16 vCPUs (AMD EPYC, Intel Xeon).", "levels of the glass in our DFT code, once with HSE06 and twice with dielectric-dependent PBE0, 6 runs (111 atoms): 264 to 877 s each on 16 vCPUs (AMD EPYC, Intel Xeon)."]}